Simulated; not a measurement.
{"series": "A free film of polar orthorhombic (Pca2₁) Hf0.5Zr0.5O2 with (111) faces, 5 layers of cations thick, at its crystal's own lattice", "what_changes": "what cancels the polarisation's bound charge", "about": "These values are gathered from the members' own records, and the series may have further members that aren't given here. A pair of members is compared in the methods that have both. The methods disagree on it if two put it in opposite orders, each by more than any stated margin, and it's otherwise too close to tell if one is within that margin. Signs are counted likewise. A percentage is null where the mean size is within the margin. Agreement between methods doesn't show that they're right.", "quantities": [{"quantity": "the film's energy over the compound's usual crystal, in meV per cation", "methods_and_checks": [{"for": ["nothing"], "about": "Single points, in VASP unless another code is named, on r²SCAN+rVV10 structures that the learned potential PET-MAD searched, at 0 K with static nuclei. One-shot HSE06 is HSE06's energy and levels on r²SCAN+rVV10's orbitals, without self-consistency. r²SCAN+rVV10's bare surface energies, as means over Wulff shapes, against 17 measured on oxides, nearly all by calorimetry on powders: 28% off on average (our mark is 25%), and 7 are too large in size; the changes between them are 79% off (mark 50%), and 37 of 49 go the right way. This missed our marks. The measurements disagree too: monoclinic ZrO2 has 3.45 J/m² by its heat of solution (Radha et al., 2009), and 1.93 by that of adsorbing water (Drazin and Castro, 2015). r²SCAN+rVV10's shifts of the outer atoms, against 18 from diffraction on TiO2, Al2O3, MgO and ZnO: 64% off on average (our mark is 40%), and 12 are too large in size; 16 of 18 have the right sign. This missed our marks. A search with twice the effort, from another seed, found a lower form, by over 0.02 J/m², in 0 of 40 bare films that keep their phase. The largest gain was 0.00 J/m², or 0% of their mean surface energy. The records give the forms so found, but a film with no such start may have missed as much."}, {"for": ["1 × (O²⁻ added on the polarisation's positive face and O²⁻ taken off on its negative one)"], "about": "Single points, in VASP unless another code is named, on r²SCAN+rVV10 structures that the learned potential PET-MAD searched, at 0 K with static nuclei. One-shot HSE06 is HSE06's energy and levels on r²SCAN+rVV10's orbitals, without self-consistency. It hasn't been checked against measurements. A search with twice the effort, from another seed, found a lower form, by over 0.02 J/m², in 3 of 34 films with an ending or moved ions that keep their phase. The largest gain was 0.09 J/m², or 8% of their mean surface energy. The records give the forms so found, but a film with no such start may have missed as much."}], "members": [{"member": "nothing", "note": "Its faces have over 11 μC/cm² of uncancelled charge.", "r²SCAN+rVV10": 509.6, "r²SCAN": 455.1, "PBEsol": 437.7, "LDA": 493.8, "one-shot HSE06": 433.1}, {"member": "1 × (O²⁻ added on the polarisation's positive face and O²⁻ taken off on its negative one)", "note": "Its faces have over 11 μC/cm² of uncancelled charge. It seems to have split into two opposed polar domains, so no shift is given.", "r²SCAN+rVV10": 507.8, "r²SCAN": 460.7, "PBEsol": 438.0, "LDA": 489.4, "one-shot HSE06": 450.9}], "agreement": {"margin": 3.0, "all methods": {"on_each_member's_sign": {"agree": 2, "disagree": 0}, "on_each_pair's_order": {"agree": 0, "disagree": 1}}, "r²SCAN against r²SCAN+rVV10": {"on_each_member's_sign": {"agree": 2, "disagree": 0}, "on_each_pair's_order": {"agree": 0, "disagree": 0, "too_close_to_tell": 1}, "mean_difference": -50.8, "mean_absolute_difference_as_percent_of_the_mean_size": 10.0, "mean_absolute_difference_in_changes_between_members_as_percent_of_their_mean_size": null}, "PBEsol against r²SCAN+rVV10": {"on_each_member's_sign": {"agree": 2, "disagree": 0}, "on_each_pair's_order": {"agree": 0, "disagree": 0, "too_close_to_tell": 1}, "mean_difference": -70.9, "mean_absolute_difference_as_percent_of_the_mean_size": 13.9, "mean_absolute_difference_in_changes_between_members_as_percent_of_their_mean_size": null}, "LDA against r²SCAN+rVV10": {"on_each_member's_sign": {"agree": 2, "disagree": 0}, "on_each_pair's_order": {"agree": 0, "disagree": 0, "too_close_to_tell": 1}, "mean_difference": -17.1, "mean_absolute_difference_as_percent_of_the_mean_size": 3.4, "mean_absolute_difference_in_changes_between_members_as_percent_of_their_mean_size": null}, "one-shot HSE06 against r²SCAN+rVV10": {"on_each_member's_sign": {"agree": 2, "disagree": 0}, "on_each_pair's_order": {"agree": 0, "disagree": 0, "too_close_to_tell": 1}, "mean_difference": -66.7, "mean_absolute_difference_as_percent_of_the_mean_size": 13.1, "mean_absolute_difference_in_changes_between_members_as_percent_of_their_mean_size": null}}}, {"quantity": "the film's gap, in eV", "methods_and_checks": [{"for": ["nothing"], "about": "Single points, in VASP unless another code is named, on r²SCAN+rVV10 structures that the learned potential PET-MAD searched, at 0 K with static nuclei. One-shot HSE06 is HSE06's energy and levels on r²SCAN+rVV10's orbitals, without self-consistency. The crystals' ionisation energies in HSE06, one-shot or self-consistent, against 9 from photoemission on oxides and GaN: 7% off on average (our mark is 10%), and 3 are too large in size; the changes between them are 71% off (mark 50%), and 24 of 27 go the right way. This missed our marks. A search with twice the effort, from another seed, found a lower form, by over 0.02 J/m², in 0 of 40 bare films that keep their phase. The largest gain was 0.00 J/m², or 0% of their mean surface energy. The records give the forms so found, but a film with no such start may have missed as much. One-shot gaps are wider than self-consistent ones by 10% in TiO2, 32% in CeO2, and within 5% of them in our other compounds that had both."}, {"for": ["1 × (Cl⁻ added on the polarisation's positive face and H⁺ added on its negative one)", "1 × (F⁻ added on the polarisation's positive face and H⁺ added on its negative one)", "1 × (NH2⁻ added on the polarisation's positive face and H⁺ added on its negative one)", "1 × (O replaced by N on the polarisation's positive face and H⁺ added on its negative one)", "1 × (OH⁻ added on the polarisation's positive face and H⁺ added on its negative one)", "2 × (OH⁻ added on the polarisation's positive face and H⁺ added on its negative one)"], "about": "Single points, in VASP unless another code is named, on r²SCAN+rVV10 structures that the learned potential PET-MAD searched, at 0 K with static nuclei. One-shot HSE06 is HSE06's energy and levels on r²SCAN+rVV10's orbitals, without self-consistency. The crystals' ionisation energies in HSE06, one-shot or self-consistent, against 9 from photoemission on oxides and GaN: 7% off on average (our mark is 10%), and 3 are too large in size; the changes between them are 71% off (mark 50%), and 24 of 27 go the right way. This missed our marks. A search with twice the effort, from another seed, found a lower form, by over 0.02 J/m², in 3 of 34 films with an ending or moved ions that keep their phase. The largest gain was 0.09 J/m², or 8% of their mean surface energy. The records give the forms so found, but a film with no such start may have missed as much. With hydrogen on the faces, the levels depend on which of several nearly tied arrangements is lowest. In 33 of our first 94 watered films with several forms, those within 0.1 eV of each other differed by over 0.5 eV in the vacuum's step, and by up to 1.9 eV, or 30% of an ionisation energy. One-shot gaps are wider than self-consistent ones by 10% in TiO2, 32% in CeO2, and within 5% of them in our other compounds that had both."}, {"for": ["1 × (F⁻ added on the polarisation's positive face and O replaced by F on its negative one)", "1 × (O replaced by N on the polarisation's positive face and O replaced by F on its negative one)", "1 × (O²⁻ added on the polarisation's positive face and O²⁻ taken off on its negative one)", "2 × (F⁻ added on the polarisation's positive face and O replaced by F on its negative one)"], "about": "Single points, in VASP unless another code is named, on r²SCAN+rVV10 structures that the learned potential PET-MAD searched, at 0 K with static nuclei. One-shot HSE06 is HSE06's energy and levels on r²SCAN+rVV10's orbitals, without self-consistency. The crystals' ionisation energies in HSE06, one-shot or self-consistent, against 9 from photoemission on oxides and GaN: 7% off on average (our mark is 10%), and 3 are too large in size; the changes between them are 71% off (mark 50%), and 24 of 27 go the right way. This missed our marks. A search with twice the effort, from another seed, found a lower form, by over 0.02 J/m², in 3 of 34 films with an ending or moved ions that keep their phase. The largest gain was 0.09 J/m², or 8% of their mean surface energy. The records give the forms so found, but a film with no such start may have missed as much. One-shot gaps are wider than self-consistent ones by 10% in TiO2, 32% in CeO2, and within 5% of them in our other compounds that had both."}], "members": [{"member": "nothing", "note": "Its faces have over 11 μC/cm² of uncancelled charge.", "r²SCAN+rVV10": 2.81, "one-shot HSE06": 4.02}, {"member": "1 × (Cl⁻ added on the polarisation's positive face and H⁺ added on its negative one)", "r²SCAN+rVV10": 3.98, "one-shot HSE06": 5.16}, {"member": "1 × (F⁻ added on the polarisation's positive face and H⁺ added on its negative one)", "r²SCAN+rVV10": 4.28, "one-shot HSE06": 5.51}, {"member": "1 × (F⁻ added on the polarisation's positive face and O replaced by F on its negative one)", "r²SCAN+rVV10": 4.3, "one-shot HSE06": 5.54}, {"member": "1 × (NH2⁻ added on the polarisation's positive face and H⁺ added on its negative one)", "r²SCAN+rVV10": 4.01, "one-shot HSE06": 5.18}, {"member": "1 × (O replaced by N on the polarisation's positive face and H⁺ added on its negative one)", "r²SCAN+rVV10": 4.22, "one-shot HSE06": 5.32}, {"member": "1 × (O replaced by N on the polarisation's positive face and O replaced by F on its negative one)", "r²SCAN+rVV10": 4.22, "one-shot HSE06": 5.32}, {"member": "1 × (OH⁻ added on the polarisation's positive face and H⁺ added on its negative one)", "r²SCAN+rVV10": 4.14, "one-shot HSE06": 5.38}, {"member": "1 × (O²⁻ added on the polarisation's positive face and O²⁻ taken off on its negative one)", "note": "Its faces have over 11 μC/cm² of uncancelled charge. It seems to have split into two opposed polar domains, so no shift is given.", "r²SCAN+rVV10": 3.86, "one-shot HSE06": 5.03}, {"member": "2 × (F⁻ added on the polarisation's positive face and O replaced by F on its negative one)", "note": "It has left its phase, as it was cut.", "r²SCAN+rVV10": 4.31, "one-shot HSE06": 5.5}, {"member": "2 × (OH⁻ added on the polarisation's positive face and H⁺ added on its negative one)", "note": "It has left its phase, as it was cut.", "r²SCAN+rVV10": 4.32, "one-shot HSE06": 5.49}], "agreement": {"margin": 0.05, "one-shot HSE06 against r²SCAN+rVV10": {"on_each_member's_sign": {"agree": 11, "disagree": 0}, "on_each_pair's_order": {"agree": 45, "disagree": 2, "too_close_to_tell": 8}, "mean_difference": 1.18, "mean_absolute_difference_as_percent_of_the_mean_size": 29.2, "mean_absolute_difference_in_changes_between_members_as_percent_of_their_mean_size": 14.1}}}, {"quantity": "the crystal's ionisation energy through the film's faces, as their mean, in eV", "methods_and_checks": [{"for": ["nothing"], "about": "Single points, in VASP unless another code is named, on r²SCAN+rVV10 structures that the learned potential PET-MAD searched, at 0 K with static nuclei. One-shot HSE06 is HSE06's energy and levels on r²SCAN+rVV10's orbitals, without self-consistency. The crystals' ionisation energies in HSE06, one-shot or self-consistent, against 9 from photoemission on oxides and GaN: 7% off on average (our mark is 10%), and 3 are too large in size; the changes between them are 71% off (mark 50%), and 24 of 27 go the right way. This missed our marks. A search with twice the effort, from another seed, found a lower form, by over 0.02 J/m², in 0 of 40 bare films that keep their phase. The largest gain was 0.00 J/m², or 0% of their mean surface energy. The records give the forms so found, but a film with no such start may have missed as much. One-shot gaps are wider than self-consistent ones by 10% in TiO2, 32% in CeO2, and within 5% of them in our other compounds that had both."}, {"for": ["1 × (Cl⁻ added on the polarisation's positive face and H⁺ added on its negative one)", "1 × (F⁻ added on the polarisation's positive face and H⁺ added on its negative one)", "1 × (NH2⁻ added on the polarisation's positive face and H⁺ added on its negative one)", "1 × (O replaced by N on the polarisation's positive face and H⁺ added on its negative one)", "1 × (OH⁻ added on the polarisation's positive face and H⁺ added on its negative one)", "2 × (OH⁻ added on the polarisation's positive face and H⁺ added on its negative one)"], "about": "Single points, in VASP unless another code is named, on r²SCAN+rVV10 structures that the learned potential PET-MAD searched, at 0 K with static nuclei. One-shot HSE06 is HSE06's energy and levels on r²SCAN+rVV10's orbitals, without self-consistency. The crystals' ionisation energies in HSE06, one-shot or self-consistent, against 9 from photoemission on oxides and GaN: 7% off on average (our mark is 10%), and 3 are too large in size; the changes between them are 71% off (mark 50%), and 24 of 27 go the right way. This missed our marks. A search with twice the effort, from another seed, found a lower form, by over 0.02 J/m², in 3 of 34 films with an ending or moved ions that keep their phase. The largest gain was 0.09 J/m², or 8% of their mean surface energy. The records give the forms so found, but a film with no such start may have missed as much. With hydrogen on the faces, the levels depend on which of several nearly tied arrangements is lowest. In 33 of our first 94 watered films with several forms, those within 0.1 eV of each other differed by over 0.5 eV in the vacuum's step, and by up to 1.9 eV, or 30% of an ionisation energy. One-shot gaps are wider than self-consistent ones by 10% in TiO2, 32% in CeO2, and within 5% of them in our other compounds that had both."}, {"for": ["1 × (F⁻ added on the polarisation's positive face and O replaced by F on its negative one)", "1 × (O replaced by N on the polarisation's positive face and O replaced by F on its negative one)", "1 × (O²⁻ added on the polarisation's positive face and O²⁻ taken off on its negative one)", "2 × (F⁻ added on the polarisation's positive face and O replaced by F on its negative one)"], "about": "Single points, in VASP unless another code is named, on r²SCAN+rVV10 structures that the learned potential PET-MAD searched, at 0 K with static nuclei. One-shot HSE06 is HSE06's energy and levels on r²SCAN+rVV10's orbitals, without self-consistency. The crystals' ionisation energies in HSE06, one-shot or self-consistent, against 9 from photoemission on oxides and GaN: 7% off on average (our mark is 10%), and 3 are too large in size; the changes between them are 71% off (mark 50%), and 24 of 27 go the right way. This missed our marks. A search with twice the effort, from another seed, found a lower form, by over 0.02 J/m², in 3 of 34 films with an ending or moved ions that keep their phase. The largest gain was 0.09 J/m², or 8% of their mean surface energy. The records give the forms so found, but a film with no such start may have missed as much. One-shot gaps are wider than self-consistent ones by 10% in TiO2, 32% in CeO2, and within 5% of them in our other compounds that had both."}], "members": [{"member": "nothing", "note": "Its faces have over 11 μC/cm² of uncancelled charge."}, {"member": "1 × (Cl⁻ added on the polarisation's positive face and H⁺ added on its negative one)", "r²SCAN+rVV10": 7.15, "one-shot HSE06": 7.9}, {"member": "1 × (F⁻ added on the polarisation's positive face and H⁺ added on its negative one)", "r²SCAN+rVV10": 7.02, "one-shot HSE06": 7.77}, {"member": "1 × (F⁻ added on the polarisation's positive face and O replaced by F on its negative one)", "r²SCAN+rVV10": 7.43, "one-shot HSE06": 8.18}, {"member": "1 × (NH2⁻ added on the polarisation's positive face and H⁺ added on its negative one)", "r²SCAN+rVV10": 6.52, "one-shot HSE06": 7.27}, {"member": "1 × (O replaced by N on the polarisation's positive face and H⁺ added on its negative one)", "r²SCAN+rVV10": 6.65, "one-shot HSE06": 7.4}, {"member": "1 × (O replaced by N on the polarisation's positive face and O replaced by F on its negative one)", "r²SCAN+rVV10": 7.03, "one-shot HSE06": 7.78}, {"member": "1 × (OH⁻ added on the polarisation's positive face and H⁺ added on its negative one)", "r²SCAN+rVV10": 6.69, "one-shot HSE06": 7.44}, {"member": "1 × (O²⁻ added on the polarisation's positive face and O²⁻ taken off on its negative one)", "note": "Its faces have over 11 μC/cm² of uncancelled charge. It seems to have split into two opposed polar domains, so no shift is given."}, {"member": "2 × (F⁻ added on the polarisation's positive face and O replaced by F on its negative one)", "note": "It has left its phase, as it was cut."}, {"member": "2 × (OH⁻ added on the polarisation's positive face and H⁺ added on its negative one)", "note": "It has left its phase, as it was cut."}], "agreement": {"margin": 0.05, "one-shot HSE06 against r²SCAN+rVV10": {"on_each_member's_sign": {"agree": 7, "disagree": 0}, "on_each_pair's_order": {"agree": 19, "disagree": 0, "too_close_to_tell": 2}, "mean_difference": 0.75, "mean_absolute_difference_as_percent_of_the_mean_size": 10.8, "mean_absolute_difference_in_changes_between_members_as_percent_of_their_mean_size": 0.0}}}, {"quantity": "the mean surface stress, in N/m", "methods_and_checks": [{"for": ["nothing"], "about": "Single points, in VASP unless another code is named, on r²SCAN+rVV10 structures that the learned potential PET-MAD searched, at 0 K with static nuclei. One-shot HSE06 is HSE06's energy and levels on r²SCAN+rVV10's orbitals, without self-consistency. It hasn't been checked against measurements. A search with twice the effort, from another seed, found a lower form, by over 0.02 J/m², in 0 of 40 bare films that keep their phase. The largest gain was 0.00 J/m², or 0% of their mean surface energy. The records give the forms so found, but a film with no such start may have missed as much."}, {"for": ["1 × (Cl⁻ added on the polarisation's positive face and H⁺ added on its negative one)", "1 × (F⁻ added on the polarisation's positive face and H⁺ added on its negative one)", "1 × (F⁻ added on the polarisation's positive face and O replaced by F on its negative one)", "1 × (NH2⁻ added on the polarisation's positive face and H⁺ added on its negative one)", "1 × (O replaced by N on the polarisation's positive face and H⁺ added on its negative one)", "1 × (O replaced by N on the polarisation's positive face and O replaced by F on its negative one)", "1 × (OH⁻ added on the polarisation's positive face and H⁺ added on its negative one)", "1 × (O²⁻ added on the polarisation's positive face and O²⁻ taken off on its negative one)", "2 × (F⁻ added on the polarisation's positive face and O replaced by F on its negative one)", "2 × (OH⁻ added on the polarisation's positive face and H⁺ added on its negative one)"], "about": "Single points, in VASP unless another code is named, on r²SCAN+rVV10 structures that the learned potential PET-MAD searched, at 0 K with static nuclei. One-shot HSE06 is HSE06's energy and levels on r²SCAN+rVV10's orbitals, without self-consistency. It hasn't been checked against measurements. A search with twice the effort, from another seed, found a lower form, by over 0.02 J/m², in 3 of 34 films with an ending or moved ions that keep their phase. The largest gain was 0.09 J/m², or 8% of their mean surface energy. The records give the forms so found, but a film with no such start may have missed as much."}], "members": [{"member": "nothing", "note": "Its faces have over 11 μC/cm² of uncancelled charge."}, {"member": "1 × (Cl⁻ added on the polarisation's positive face and H⁺ added on its negative one)", "r²SCAN+rVV10": 3.74}, {"member": "1 × (F⁻ added on the polarisation's positive face and H⁺ added on its negative one)", "r²SCAN+rVV10": 3.9}, {"member": "1 × (F⁻ added on the polarisation's positive face and O replaced by F on its negative one)", "r²SCAN+rVV10": 3.88}, {"member": "1 × (NH2⁻ added on the polarisation's positive face and H⁺ added on its negative one)", "r²SCAN+rVV10": 3.97}, {"member": "1 × (O replaced by N on the polarisation's positive face and H⁺ added on its negative one)", "r²SCAN+rVV10": 3.59}, {"member": "1 × (O replaced by N on the polarisation's positive face and O replaced by F on its negative one)", "r²SCAN+rVV10": 3.6}, {"member": "1 × (OH⁻ added on the polarisation's positive face and H⁺ added on its negative one)", "r²SCAN+rVV10": 4.11}, {"member": "1 × (O²⁻ added on the polarisation's positive face and O²⁻ taken off on its negative one)", "note": "Its faces have over 11 μC/cm² of uncancelled charge. It seems to have split into two opposed polar domains, so no shift is given."}, {"member": "2 × (F⁻ added on the polarisation's positive face and O replaced by F on its negative one)", "note": "It has left its phase, as it was cut."}, {"member": "2 × (OH⁻ added on the polarisation's positive face and H⁺ added on its negative one)", "note": "It has left its phase, as it was cut."}]}, {"quantity": "the vacuum's level beside the polarisation's negative face, over that beside its positive one, in eV", "methods_and_checks": [{"for": ["nothing"], "about": "Single points, in VASP unless another code is named, on r²SCAN+rVV10 structures that the learned potential PET-MAD searched, at 0 K with static nuclei. One-shot HSE06 is HSE06's energy and levels on r²SCAN+rVV10's orbitals, without self-consistency. It hasn't been checked against measurements. A search with twice the effort, from another seed, found a lower form, by over 0.02 J/m², in 0 of 40 bare films that keep their phase. The largest gain was 0.00 J/m², or 0% of their mean surface energy. The records give the forms so found, but a film with no such start may have missed as much."}, {"for": ["1 × (Cl⁻ added on the polarisation's positive face and H⁺ added on its negative one)", "1 × (F⁻ added on the polarisation's positive face and H⁺ added on its negative one)", "1 × (NH2⁻ added on the polarisation's positive face and H⁺ added on its negative one)", "1 × (O replaced by N on the polarisation's positive face and H⁺ added on its negative one)", "1 × (OH⁻ added on the polarisation's positive face and H⁺ added on its negative one)", "2 × (OH⁻ added on the polarisation's positive face and H⁺ added on its negative one)"], "about": "Single points, in VASP unless another code is named, on r²SCAN+rVV10 structures that the learned potential PET-MAD searched, at 0 K with static nuclei. One-shot HSE06 is HSE06's energy and levels on r²SCAN+rVV10's orbitals, without self-consistency. It hasn't been checked against measurements. A search with twice the effort, from another seed, found a lower form, by over 0.02 J/m², in 3 of 34 films with an ending or moved ions that keep their phase. The largest gain was 0.09 J/m², or 8% of their mean surface energy. The records give the forms so found, but a film with no such start may have missed as much. With hydrogen on the faces, the levels depend on which of several nearly tied arrangements is lowest. In 33 of our first 94 watered films with several forms, those within 0.1 eV of each other differed by over 0.5 eV in the vacuum's step, and by up to 1.9 eV, or 30% of an ionisation energy."}, {"for": ["1 × (F⁻ added on the polarisation's positive face and O replaced by F on its negative one)", "1 × (O replaced by N on the polarisation's positive face and O replaced by F on its negative one)", "1 × (O²⁻ added on the polarisation's positive face and O²⁻ taken off on its negative one)", "2 × (F⁻ added on the polarisation's positive face and O replaced by F on its negative one)"], "about": "Single points, in VASP unless another code is named, on r²SCAN+rVV10 structures that the learned potential PET-MAD searched, at 0 K with static nuclei. One-shot HSE06 is HSE06's energy and levels on r²SCAN+rVV10's orbitals, without self-consistency. It hasn't been checked against measurements. A search with twice the effort, from another seed, found a lower form, by over 0.02 J/m², in 3 of 34 films with an ending or moved ions that keep their phase. The largest gain was 0.09 J/m², or 8% of their mean surface energy. The records give the forms so found, but a film with no such start may have missed as much."}], "members": [{"member": "nothing", "note": "Its faces have over 11 μC/cm² of uncancelled charge.", "r²SCAN+rVV10": 1.9, "r²SCAN": 1.91, "PBEsol": 1.73, "LDA": 1.74}, {"member": "1 × (Cl⁻ added on the polarisation's positive face and H⁺ added on its negative one)", "r²SCAN+rVV10": -1.43, "r²SCAN": -1.44, "PBEsol": -1.36, "LDA": -1.34}, {"member": "1 × (F⁻ added on the polarisation's positive face and H⁺ added on its negative one)", "r²SCAN+rVV10": -1.19, "r²SCAN": -1.19, "PBEsol": -1.13, "LDA": -1.14}, {"member": "1 × (F⁻ added on the polarisation's positive face and O replaced by F on its negative one)", "r²SCAN+rVV10": -0.49, "r²SCAN": -0.5, "PBEsol": -0.44, "LDA": -0.42}, {"member": "1 × (NH2⁻ added on the polarisation's positive face and H⁺ added on its negative one)", "r²SCAN+rVV10": -0.21, "r²SCAN": -0.21, "PBEsol": -0.17, "LDA": -0.15}, {"member": "1 × (O replaced by N on the polarisation's positive face and H⁺ added on its negative one)", "r²SCAN+rVV10": -0.5, "r²SCAN": -0.5, "PBEsol": -0.49, "LDA": -0.51}, {"member": "1 × (O replaced by N on the polarisation's positive face and O replaced by F on its negative one)", "r²SCAN+rVV10": 0.26, "r²SCAN": 0.26, "PBEsol": 0.26, "LDA": 0.27}, {"member": "1 × (OH⁻ added on the polarisation's positive face and H⁺ added on its negative one)", "r²SCAN+rVV10": -0.54, "r²SCAN": -0.54, "PBEsol": -0.5, "LDA": -0.5}, {"member": "1 × (O²⁻ added on the polarisation's positive face and O²⁻ taken off on its negative one)", "note": "Its faces have over 11 μC/cm² of uncancelled charge. It seems to have split into two opposed polar domains, so no shift is given.", "r²SCAN+rVV10": -0.28, "r²SCAN": -0.28, "PBEsol": -0.25, "LDA": -0.25}, {"member": "2 × (F⁻ added on the polarisation's positive face and O replaced by F on its negative one)", "note": "It has left its phase, as it was cut.", "r²SCAN+rVV10": 0.02, "r²SCAN": 0.02, "PBEsol": 0.02, "LDA": 0.02}, {"member": "2 × (OH⁻ added on the polarisation's positive face and H⁺ added on its negative one)", "note": "It has left its phase, as it was cut.", "r²SCAN+rVV10": 0.04, "r²SCAN": 0.04, "PBEsol": 0.04, "LDA": 0.04}], "agreement": {"margin": 0.05, "all methods": {"on_each_member's_sign": {"agree": 9, "disagree": 0, "too_close_to_tell": 2}, "on_each_pair's_order": {"agree": 51, "disagree": 0, "too_close_to_tell": 4}}, "r²SCAN against r²SCAN+rVV10": {"on_each_member's_sign": {"agree": 9, "disagree": 0, "too_close_to_tell": 2}, "on_each_pair's_order": {"agree": 51, "disagree": 0, "too_close_to_tell": 4}, "mean_difference": -0.000909, "mean_absolute_difference_as_percent_of_the_mean_size": 0.4, "mean_absolute_difference_in_changes_between_members_as_percent_of_their_mean_size": 0.5}, "PBEsol against r²SCAN+rVV10": {"on_each_member's_sign": {"agree": 9, "disagree": 0, "too_close_to_tell": 2}, "on_each_pair's_order": {"agree": 51, "disagree": 0, "too_close_to_tell": 4}, "mean_difference": 0.0118, "mean_absolute_difference_as_percent_of_the_mean_size": 6.9, "mean_absolute_difference_in_changes_between_members_as_percent_of_their_mean_size": 6.7}, "LDA against r²SCAN+rVV10": {"on_each_member's_sign": {"agree": 9, "disagree": 0, "too_close_to_tell": 2}, "on_each_pair's_order": {"agree": 51, "disagree": 0, "too_close_to_tell": 4}, "mean_difference": 0.0164, "mean_absolute_difference_as_percent_of_the_mean_size": 7.6, "mean_absolute_difference_in_changes_between_members_as_percent_of_their_mean_size": 7.4}}}, {"quantity": "the polar shift in the film's middle, as a percentage of the crystal's", "methods_and_checks": [{"for": ["nothing"], "about": "Single points, in VASP unless another code is named, on r²SCAN+rVV10 structures that the learned potential PET-MAD searched, at 0 K with static nuclei. One-shot HSE06 is HSE06's energy and levels on r²SCAN+rVV10's orbitals, without self-consistency. It hasn't been checked against measurements. A search with twice the effort, from another seed, found a lower form, by over 0.02 J/m², in 0 of 40 bare films that keep their phase. The largest gain was 0.00 J/m², or 0% of their mean surface energy. The records give the forms so found, but a film with no such start may have missed as much."}, {"for": ["1 × (Cl⁻ added on the polarisation's positive face and H⁺ added on its negative one)", "1 × (F⁻ added on the polarisation's positive face and H⁺ added on its negative one)", "1 × (NH2⁻ added on the polarisation's positive face and H⁺ added on its negative one)", "1 × (O replaced by N on the polarisation's positive face and H⁺ added on its negative one)", "1 × (OH⁻ added on the polarisation's positive face and H⁺ added on its negative one)", "2 × (OH⁻ added on the polarisation's positive face and H⁺ added on its negative one)"], "about": "Single points, in VASP unless another code is named, on r²SCAN+rVV10 structures that the learned potential PET-MAD searched, at 0 K with static nuclei. One-shot HSE06 is HSE06's energy and levels on r²SCAN+rVV10's orbitals, without self-consistency. It hasn't been checked against measurements. A search with twice the effort, from another seed, found a lower form, by over 0.02 J/m², in 3 of 34 films with an ending or moved ions that keep their phase. The largest gain was 0.09 J/m², or 8% of their mean surface energy. The records give the forms so found, but a film with no such start may have missed as much. With hydrogen on the faces, the levels depend on which of several nearly tied arrangements is lowest. In 33 of our first 94 watered films with several forms, those within 0.1 eV of each other differed by over 0.5 eV in the vacuum's step, and by up to 1.9 eV, or 30% of an ionisation energy."}, {"for": ["1 × (F⁻ added on the polarisation's positive face and O replaced by F on its negative one)", "1 × (O replaced by N on the polarisation's positive face and O replaced by F on its negative one)", "1 × (O²⁻ added on the polarisation's positive face and O²⁻ taken off on its negative one)", "2 × (F⁻ added on the polarisation's positive face and O replaced by F on its negative one)"], "about": "Single points, in VASP unless another code is named, on r²SCAN+rVV10 structures that the learned potential PET-MAD searched, at 0 K with static nuclei. One-shot HSE06 is HSE06's energy and levels on r²SCAN+rVV10's orbitals, without self-consistency. It hasn't been checked against measurements. A search with twice the effort, from another seed, found a lower form, by over 0.02 J/m², in 3 of 34 films with an ending or moved ions that keep their phase. The largest gain was 0.09 J/m², or 8% of their mean surface energy. The records give the forms so found, but a film with no such start may have missed as much."}], "members": [{"member": "nothing", "note": "Its faces have over 11 μC/cm² of uncancelled charge.", "r²SCAN+rVV10": 75.0}, {"member": "1 × (Cl⁻ added on the polarisation's positive face and H⁺ added on its negative one)", "r²SCAN+rVV10": 105.0}, {"member": "1 × (F⁻ added on the polarisation's positive face and H⁺ added on its negative one)", "r²SCAN+rVV10": 105.0}, {"member": "1 × (F⁻ added on the polarisation's positive face and O replaced by F on its negative one)", "r²SCAN+rVV10": 104.0}, {"member": "1 × (NH2⁻ added on the polarisation's positive face and H⁺ added on its negative one)", "r²SCAN+rVV10": 105.0}, {"member": "1 × (O replaced by N on the polarisation's positive face and H⁺ added on its negative one)", "r²SCAN+rVV10": 101.0}, {"member": "1 × (O replaced by N on the polarisation's positive face and O replaced by F on its negative one)", "r²SCAN+rVV10": 101.0}, {"member": "1 × (OH⁻ added on the polarisation's positive face and H⁺ added on its negative one)", "r²SCAN+rVV10": 105.0}, {"member": "1 × (O²⁻ added on the polarisation's positive face and O²⁻ taken off on its negative one)", "note": "Its faces have over 11 μC/cm² of uncancelled charge. It seems to have split into two opposed polar domains, so no shift is given."}, {"member": "2 × (F⁻ added on the polarisation's positive face and O replaced by F on its negative one)", "note": "It has left its phase, as it was cut."}, {"member": "2 × (OH⁻ added on the polarisation's positive face and H⁺ added on its negative one)", "note": "It has left its phase, as it was cut."}]}, {"quantity": "the film's energy over the compound's usual crystal, against free HF and H2O at 0 K, in meV per cation", "methods_and_checks": ["Single points, in VASP unless another code is named, on r²SCAN+rVV10 structures that the learned potential PET-MAD searched, at 0 K with static nuclei. One-shot HSE06 is HSE06's energy and levels on r²SCAN+rVV10's orbitals, without self-consistency. It hasn't been checked against measurements. A search with twice the effort, from another seed, found a lower form, by over 0.02 J/m², in 3 of 34 films with an ending or moved ions that keep their phase. The largest gain was 0.09 J/m², or 8% of their mean surface energy. The records give the forms so found, but a film with no such start may have missed as much."], "members": [{"member": "1 × (F⁻ added on the polarisation's positive face and O replaced by F on its negative one)", "r²SCAN+rVV10": 337.9, "r²SCAN": 289.5, "PBEsol": 284.6, "LDA": 325.9, "one-shot HSE06": 281.9}, {"member": "2 × (F⁻ added on the polarisation's positive face and O replaced by F on its negative one)", "note": "It has left its phase, as it was cut.", "r²SCAN+rVV10": 201.6, "r²SCAN": 165.5, "PBEsol": 167.9, "LDA": 183.8, "one-shot HSE06": 178.7}], "agreement": {"margin": 3.0, "all methods": {"on_each_member's_sign": {"agree": 2, "disagree": 0}, "on_each_pair's_order": {"agree": 1, "disagree": 0}}, "r²SCAN against r²SCAN+rVV10": {"on_each_member's_sign": {"agree": 2, "disagree": 0}, "on_each_pair's_order": {"agree": 1, "disagree": 0}, "mean_difference": -42.2, "mean_absolute_difference_as_percent_of_the_mean_size": 15.7, "mean_absolute_difference_in_changes_between_members_as_percent_of_their_mean_size": 9.0}, "PBEsol against r²SCAN+rVV10": {"on_each_member's_sign": {"agree": 2, "disagree": 0}, "on_each_pair's_order": {"agree": 1, "disagree": 0}, "mean_difference": -43.5, "mean_absolute_difference_as_percent_of_the_mean_size": 16.1, "mean_absolute_difference_in_changes_between_members_as_percent_of_their_mean_size": 14.4}, "LDA against r²SCAN+rVV10": {"on_each_member's_sign": {"agree": 2, "disagree": 0}, "on_each_pair's_order": {"agree": 1, "disagree": 0}, "mean_difference": -14.9, "mean_absolute_difference_as_percent_of_the_mean_size": 5.5, "mean_absolute_difference_in_changes_between_members_as_percent_of_their_mean_size": 4.3}, "one-shot HSE06 against r²SCAN+rVV10": {"on_each_member's_sign": {"agree": 2, "disagree": 0}, "on_each_pair's_order": {"agree": 1, "disagree": 0}, "mean_difference": -39.5, "mean_absolute_difference_as_percent_of_the_mean_size": 14.6, "mean_absolute_difference_in_changes_between_members_as_percent_of_their_mean_size": 24.3}}}, {"quantity": "the energy of the change from the bare film, against free HF and H2O at 0 K, in eV for each pair of charges", "methods_and_checks": ["Single points, in VASP unless another code is named, on r²SCAN+rVV10 structures that the learned potential PET-MAD searched, at 0 K with static nuclei. One-shot HSE06 is HSE06's energy and levels on r²SCAN+rVV10's orbitals, without self-consistency. It hasn't been checked against measurements. A search with twice the effort, from another seed, found a lower form, by over 0.02 J/m², in 3 of 34 films with an ending or moved ions that keep their phase. The largest gain was 0.09 J/m², or 8% of their mean surface energy. The records give the forms so found, but a film with no such start may have missed as much."], "members": [{"member": "1 × (F⁻ added on the polarisation's positive face and O replaced by F on its negative one)", "r²SCAN+rVV10": -3.433, "r²SCAN": -3.312, "PBEsol": -3.062, "LDA": -3.359, "one-shot HSE06": -3.023}, {"member": "2 × (F⁻ added on the polarisation's positive face and O replaced by F on its negative one)", "note": "It has left its phase, as it was cut.", "r²SCAN+rVV10": -3.08, "r²SCAN": -2.896, "PBEsol": -2.699, "LDA": -3.1, "one-shot HSE06": -2.543}], "agreement": {"margin": 0.03, "all methods": {"on_each_member's_sign": {"agree": 2, "disagree": 0}, "on_each_pair's_order": {"agree": 1, "disagree": 0}}, "r²SCAN against r²SCAN+rVV10": {"on_each_member's_sign": {"agree": 2, "disagree": 0}, "on_each_pair's_order": {"agree": 1, "disagree": 0}, "mean_difference": 0.153, "mean_absolute_difference_as_percent_of_the_mean_size": 4.7, "mean_absolute_difference_in_changes_between_members_as_percent_of_their_mean_size": 17.8}, "PBEsol against r²SCAN+rVV10": {"on_each_member's_sign": {"agree": 2, "disagree": 0}, "on_each_pair's_order": {"agree": 1, "disagree": 0}, "mean_difference": 0.376, "mean_absolute_difference_as_percent_of_the_mean_size": 11.5, "mean_absolute_difference_in_changes_between_members_as_percent_of_their_mean_size": 2.8}, "LDA against r²SCAN+rVV10": {"on_each_member's_sign": {"agree": 2, "disagree": 0}, "on_each_pair's_order": {"agree": 1, "disagree": 0}, "mean_difference": 0.027, "mean_absolute_difference_as_percent_of_the_mean_size": 1.4, "mean_absolute_difference_in_changes_between_members_as_percent_of_their_mean_size": 26.6}, "one-shot HSE06 against r²SCAN+rVV10": {"on_each_member's_sign": {"agree": 2, "disagree": 0}, "on_each_pair's_order": {"agree": 1, "disagree": 0}, "mean_difference": 0.473, "mean_absolute_difference_as_percent_of_the_mean_size": 14.5, "mean_absolute_difference_in_changes_between_members_as_percent_of_their_mean_size": 36.0}}}, {"quantity": "the film's energy over the compound's usual crystal, against free H2O at 0 K, in meV per cation", "methods_and_checks": ["Single points, in VASP unless another code is named, on r²SCAN+rVV10 structures that the learned potential PET-MAD searched, at 0 K with static nuclei. One-shot HSE06 is HSE06's energy and levels on r²SCAN+rVV10's orbitals, without self-consistency. It hasn't been checked against measurements. A search with twice the effort, from another seed, found a lower form, by over 0.02 J/m², in 3 of 34 films with an ending or moved ions that keep their phase. The largest gain was 0.09 J/m², or 8% of their mean surface energy. The records give the forms so found, but a film with no such start may have missed as much."], "members": [{"member": "1 × (OH⁻ added on the polarisation's positive face and H⁺ added on its negative one)", "r²SCAN+rVV10": 385.6, "r²SCAN": 341.3, "PBEsol": 328.8, "LDA": 364.6, "one-shot HSE06": 334.5}, {"member": "2 × (OH⁻ added on the polarisation's positive face and H⁺ added on its negative one)", "note": "It has left its phase, as it was cut.", "r²SCAN+rVV10": 303.7, "r²SCAN": 274.9, "PBEsol": 261.6, "LDA": 271.8, "one-shot HSE06": 286.7}], "agreement": {"margin": 3.0, "all methods": {"on_each_member's_sign": {"agree": 2, "disagree": 0}, "on_each_pair's_order": {"agree": 1, "disagree": 0}}, "r²SCAN against r²SCAN+rVV10": {"on_each_member's_sign": {"agree": 2, "disagree": 0}, "on_each_pair's_order": {"agree": 1, "disagree": 0}, "mean_difference": -36.6, "mean_absolute_difference_as_percent_of_the_mean_size": 10.6, "mean_absolute_difference_in_changes_between_members_as_percent_of_their_mean_size": 18.9}, "PBEsol against r²SCAN+rVV10": {"on_each_member's_sign": {"agree": 2, "disagree": 0}, "on_each_pair's_order": {"agree": 1, "disagree": 0}, "mean_difference": -49.4, "mean_absolute_difference_as_percent_of_the_mean_size": 14.3, "mean_absolute_difference_in_changes_between_members_as_percent_of_their_mean_size": 17.9}, "LDA against r²SCAN+rVV10": {"on_each_member's_sign": {"agree": 2, "disagree": 0}, "on_each_pair's_order": {"agree": 1, "disagree": 0}, "mean_difference": -26.4, "mean_absolute_difference_as_percent_of_the_mean_size": 7.7, "mean_absolute_difference_in_changes_between_members_as_percent_of_their_mean_size": 13.3}, "one-shot HSE06 against r²SCAN+rVV10": {"on_each_member's_sign": {"agree": 2, "disagree": 0}, "on_each_pair's_order": {"agree": 1, "disagree": 0}, "mean_difference": -34.1, "mean_absolute_difference_as_percent_of_the_mean_size": 9.9, "mean_absolute_difference_in_changes_between_members_as_percent_of_their_mean_size": 41.6}}}, {"quantity": "the energy of the change from the bare film, against free H2O at 0 K, in eV for each pair of charges", "methods_and_checks": ["Single points, in VASP unless another code is named, on r²SCAN+rVV10 structures that the learned potential PET-MAD searched, at 0 K with static nuclei. One-shot HSE06 is HSE06's energy and levels on r²SCAN+rVV10's orbitals, without self-consistency. It hasn't been checked against measurements. A search with twice the effort, from another seed, found a lower form, by over 0.02 J/m², in 3 of 34 films with an ending or moved ions that keep their phase. The largest gain was 0.09 J/m², or 8% of their mean surface energy. The records give the forms so found, but a film with no such start may have missed as much."], "members": [{"member": "1 × (OH⁻ added on the polarisation's positive face and H⁺ added on its negative one)", "r²SCAN+rVV10": -2.481, "r²SCAN": -2.275, "PBEsol": -2.18, "LDA": -2.585, "one-shot HSE06": -1.971}, {"member": "2 × (OH⁻ added on the polarisation's positive face and H⁺ added on its negative one)", "note": "It has left its phase, as it was cut.", "r²SCAN+rVV10": -2.06, "r²SCAN": -1.802, "PBEsol": -1.761, "LDA": -2.22, "one-shot HSE06": -1.463}], "agreement": {"margin": 0.03, "all methods": {"on_each_member's_sign": {"agree": 2, "disagree": 0}, "on_each_pair's_order": {"agree": 1, "disagree": 0}}, "r²SCAN against r²SCAN+rVV10": {"on_each_member's_sign": {"agree": 2, "disagree": 0}, "on_each_pair's_order": {"agree": 1, "disagree": 0}, "mean_difference": 0.232, "mean_absolute_difference_as_percent_of_the_mean_size": 10.2, "mean_absolute_difference_in_changes_between_members_as_percent_of_their_mean_size": 12.4}, "PBEsol against r²SCAN+rVV10": {"on_each_member's_sign": {"agree": 2, "disagree": 0}, "on_each_pair's_order": {"agree": 1, "disagree": 0}, "mean_difference": 0.3, "mean_absolute_difference_as_percent_of_the_mean_size": 13.2, "mean_absolute_difference_in_changes_between_members_as_percent_of_their_mean_size": 0.5}, "LDA against r²SCAN+rVV10": {"on_each_member's_sign": {"agree": 2, "disagree": 0}, "on_each_pair's_order": {"agree": 1, "disagree": 0}, "mean_difference": -0.132, "mean_absolute_difference_as_percent_of_the_mean_size": 5.8, "mean_absolute_difference_in_changes_between_members_as_percent_of_their_mean_size": 13.3}, "one-shot HSE06 against r²SCAN+rVV10": {"on_each_member's_sign": {"agree": 2, "disagree": 0}, "on_each_pair's_order": {"agree": 1, "disagree": 0}, "mean_difference": 0.553, "mean_absolute_difference_as_percent_of_the_mean_size": 24.4, "mean_absolute_difference_in_changes_between_members_as_percent_of_their_mean_size": 20.7}}}]}